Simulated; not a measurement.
{"formula": "MnTi3V2(PO4)6", "space_group": "R3", "property": "band gap and magnetic moments under pressure", "method": {"name": "r²SCAN+U (U = 1.7 eV on Mn, 1.4 eV on Ti and 1 eV on V), from cells of slightly less and more volume with the shape and atoms relaxed, at 0 K", "program": "dft", "known_error": "In our tests of r²SCAN on nine mostly stiff crystals without moments, the gap's dE/d ln V was on average 1.0 eV from the measured one and its dE/dP 7 meV per GPa, though a soft crystal's error per GPa can be many times that, and those tests say nothing of a magnet's slopes."}, "notes": ["The remaining notes are on the crystal's structure and ground state.", "In our tests on oxides, the gap in r²SCAN with a U missed measured ones by 0.5 eV on average, and was about as often too wide as too narrow.", "r²SCAN+U can choose the wrong magnetic order, or give one to a crystal that really has none."], "caution": "Some of these results are doubtful; see the notes after them.", "values": {"gap_slope_with_pressure_meV_per_GPa": null, "gap_slope_with_log_volume_eV": null, "least_direct_gap_slope_with_log_volume_eV": null, "log_moment_slope_with_log_volume": 0.04, "hydrostatic_bulk_modulus_GPa": 127}, "structure": {"cell": {"a": 8.615, "c": 20.66}, "sites": [["Mn", "3a", 0, 0, -0.0012], ["Ti", "3a", 0, 0, 0.2091], ["Ti", "3a", 0, 0, 0.5015], ["Ti", "3a", 0, 0, 0.7125], ["V", "3a", 0, 0, 0.357], ["V", "3a", 0, 0, 0.8561], ["P", "9b", 0.0355, 0.3679, 0.7703], ["P", "9b", 0.0438, 0.6725, 0.2717], ["O", "9b", 0.0028, 0.1892, 0.163], ["O", "9b", -0.001, 0.8083, 0.6666], ["O", "9b", 0.0206, 0.1819, 0.78], ["O", "9b", 0.0181, 0.8375, 0.279], ["O", "9b", 0.1185, 0.4544, 0.7079], ["O", "9b", 0.1624, 0.6963, 0.5918], ["O", "9b", 0.1687, 0.7034, 0.2143], ["O", "9b", 0.1608, 0.4928, 0.1032]], "relaxed_in": "r²SCAN+U (U = 1.7 eV on Mn, 1.4 eV on Ti and 1 eV on V)", "starting_structure": "a calculated one from the Materials Project"}, "ground_state": {"method": "r²SCAN+U", "program": "dft", "energy_above_hull_meV_per_atom": 28, "band_gap_eV": 0.83, "magnetic_order": "ferrimagnetic", "kind_of_order_is_decided_in_this_method": false}, "notes_on_the_results": {"notes": ["With 2% less and more volume (steps of 0.02 in ln V), and the shape and atoms relaxed, in the same magnetic order, the pressure changes by +2.60 and −2.48 GPa, which is a bulk modulus of 127 GPa. Each 1% of volume changes a by 0.27% and c by 0.46%.", "The r²SCAN+U gap changes by −22 meV when squeezed and by +36 meV when stretched. Those make no single slope. The squeezed side alone gives a dE/d ln V of 1.11 eV and the stretched side 1.79, and neither counts as a result.", "The least direct gap changes by −21 meV when squeezed and by +34 meV when stretched. Those make no single slope. The squeezed side alone gives a dE/d ln V of 1.03 eV and the stretched side 1.72, and neither counts as a result.", "The integral of the spin density's size, which is 0.31 μB per atom, changes by −0.08% when squeezed and by +0.10% when stretched, so d ln m/d ln V is 0.04. The net moment doesn't change.", "The remaining notes are on the crystal's structure and ground state.", "The magnetic order is undecided, since the lowest states are too close to rank with confidence.", "The gap depends on the order: in r²SCAN+U and on the same k-points, another state, with opposed spins and no net moment, has a gap that is 0.05 eV wider."]}, "run_times": {"this_property": ["r²SCAN+U relaxation in a fixed cell, 5 runs (36 atoms, 98 k-points, spin-polarised): from 56 s (2 steps) to 2.7 min (7 steps) on 16 vCPUs (AMD EPYC), summing to 9.1 min.", "r²SCAN+U single point with band energies, 3 runs (36 atoms, 98 k-points, bands at 32 k-points, spin-polarised): 60 s each on 16 vCPUs (AMD EPYC), summing to 3.0 min.", "Together these used 3.2 vCPU-hours."]}}